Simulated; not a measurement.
{"material": "amorphous SiO₂/largely crystalline HfO₂ with an oxide layer of 50% Cs and 50% Gd", "family": "dipole layers between amorphous silica and largely crystalline hafnia", "design": {"dopant": "Gd", "codopant": "Cs", "share": 50}, "added_cations_1e14_per_cm2": {"Cs": 3.63, "Gd": 3.63}, "method": "Learned potentials made this structure. NEP89 quenched the two films, and PET-MAD relaxed them, and then, with every mass set to 25 u, melted the middle of the stack at 5000 K, held it at 3200 K for 4.5 ps, cooled it to 1400 K in 9 ps and then to 100 K, and relaxed it. r²SCAN in VASP at 420 eV (PAW, Γ point, dipole correction) then relaxed it for up to 12 steps, towards 0.12 eV/Å. Atoms tagged 0 stayed where the potentials put them, and those tagged 2 moved as one body. A threshold shift is the vacuum step of a blank, which is the same stack with a layer of HfO₂, less this stack's. The learned potential is poor for open 4f shells, so it melted Y in place of Gd, and only the DFT relaxation tells the two apart. There Gd is trivalent, with its 4f electrons held in the core, so their levels are left out of the gap. Our DFT code has no PAW file of Eu, Gd or Yb with 4f in the core, so VASP calculated these cells. The undoped ones are our DFT code's.", "check_against_measurements": "This method missed its check: for six elements, differences between mean shifts were 0.32 V off, where 0.25 was allowed and predicting no change gives 0.44. That supports a large change's direction, and not its size. The other quantities are unchecked. No measured shift was compared for Cs. Measured with Gd alone, in other stacks: about −0.35 V from a cap of unknown dose, though +0.11 V without the gate's silicon overlayer (Caraveo-Frescas et al., Applied Physics Letters, 2012).", "limits": "There is no silicon channel, gate metal or fixed charge, and the layer was put at the interface by hand. The potentials have no explicit long-range electrostatics. PET-MAD's energies favour large dipoles more than r²SCAN's do, so it probably exaggerates differences between layers. The slab's free faces can set its gap. The melt's height is fixed by an assumed volume for each oxide, which the added thickness mostly repeats.", "note": "This is one small glass. Its step scatters from glass to glass by 0.6 to 1.2 V, depending on the layer, so only the mean of many is a prediction. A state's shares are of its weight inside VASP's PAW spheres, and another division would give other shares.", "zero_of_the_shifts": "The blank only adds HfO₂ to HfO₂, which should shift nothing, yet its vacuum step lies 0.26 ± 0.05 V from that of the stack with no layer, for an unknown cause. So the zero of these shifts is unsure by about that much, and those from the blank were mostly more negative than the measured ones.", "threshold_shift_of_all_cells_V": {"mean": -1.103, "standard_error": 0.09, "cells": 126, "mean_from_the_stack_with_no_layer": -0.842}, "r2SCAN": {"vacuum_step_hafnia_less_silica_eV": -0.999, "slab_gap_eV": 3.621, "highest_filled_state_shares": {"Si": 0.02, "O": 0.95, "Hf": 0.01, "Gd": 0.02, "Cs": 0.0}, "lowest_empty_state_shares": {"Si": 0.0, "O": 0.15, "Hf": 0.85, "Gd": 0.0, "Cs": 0.0}, "threshold_shift_V": -0.529, "largest_force_left_eV_per_angstrom": 0.113, "dopants": {"Cs": {"effective_coordination_number": 6.5, "oxygen_bond_angstrom": 3.217, "share_of_its_oxygens_on_Si": 0.5, "share_of_its_oxygens_on_Hf": 0.5}, "Gd": {"effective_coordination_number": 5.25, "oxygen_bond_angstrom": 2.276, "share_of_its_oxygens_on_Si": 0.45, "share_of_its_oxygens_on_Hf": 0.6}}, "Si_O_Si_bridges": 44, "oxygens_on_one_Si": 8, "O_O_bonds": 0}, "structure_from_the_learned_potentials": {"cell_angstrom": [10.5, 10.5, 30.0], "elements": "Si O O O O O O O O O Si O Si O O Si Si Si O O O O Si O O O O O Si O O Si O O O Si Si O O O O O O O O Si O Si O O Si Si Si O Si Si Si Si O O Si O O Si O O O Si O O Si O O O Hf Hf Hf O O Hf Hf O O O O Hf O O O Hf O O Hf O O O Hf O O Hf Hf Hf O Hf O O O O Hf O Hf O O O Hf Hf O O O O Hf O Hf O Hf O O O O Hf O O O O O O O Hf O O O O Hf Hf Gd O Cs Gd O O Cs Cs O O O Gd Gd O O Cs", "tags": "1011111110001011000010010010010011111100010010001011111110001100110001112112111111112222111212121212212112212222211121222121221212221121112112221111111111111111", "positions_angstrom": [[6.124, 3.734, 11.602], [1.604, 3.578, 8.615], [9.007, 1.613, 9.614], [5.051, 2.466, 11.632], [5.929, 4.589, 10.202], [8.425, 9.596, 9.81], [5.905, 10.394, 13.087], [3.985, 6.295, 10.736], [5.369, 9.929, 10.591], [5.848, 6.997, 8.977], [1.526, 3.075, 7.081], [8.261, 9.441, 5.35], [6.486, 3.582, 15.792], [1.726, 1.472, 7.016], [9.798, 7.702, 11.596], [0.67, 6.97, 10.961], [8.939, 3.014, 5.996], [4.393, 4.19, 7.023], [9.164, 0.213, 7.473], [5.529, 4.785, 5.965], [3.572, 1.344, 9.829], [5.599, 0.946, 6.179], [9.341, 0.075, 5.856], [1.923, 7.23, 11.997], [7.541, 5.536, 7.535], [2.897, 3.779, 6.418], [3.484, 3.641, 14.533], [0.413, 10.182, 5.594], [8.28, 0.438, 8.794], [0.722, 5.381, 10.567], [4.138, 5.215, 8.256], [7.196, 8.347, 5.982], [0.436, 2.771, 10.845], [7.186, 8.428, 11.78], [0.613, 0.115, 10.142], [10.155, 1.346, 10.73], [1.391, 9.38, 9.436], [5.473, 4.69, 12.742], [1.435, 9.415, 7.834], [3.192, 10.084, 5.946], [8.231, 4.339, 5.293], [9.575, 0.96, 12.153], [5.116, 2.912, 7.719], [6.744, 0.899, 8.509], [8.316, 6.942, 9.775], [7.1, 5.345, 5.975], [7.702, 2.66, 7.02], [7.386, 6.855, 8.478], [2.878, 9.342, 10.088], [7.171, 6.848, 5.295], [1.358, 3.91, 10.176], [4.963, 5.74, 9.565], [3.489, 2.244, 11.177], [7.533, 3.142, 11.975], [4.104, 10.323, 9.691], [8.45, 8.245, 10.75], [5.75, 9.226, 11.99], [1.708, 10.411, 6.577], [7.702, 8.119, 7.512], [9.097, 1.572, 5.205], [4.507, 4.799, 14.028], [2.824, 3.708, 10.865], [4.488, 10.1, 8.175], [6.295, 1.896, 7.317], [0.823, 7.881, 9.647], [5.498, 4.912, 15.322], [5.653, 8.899, 6.0], [4.717, 10.113, 6.566], [10.487, 3.394, 6.507], [2.815, 1.474, 12.393], [3.545, 6.944, 12.153], [4.521, 8.228, 12.424], [4.775, 6.019, 24.795], [6.095, 7.825, 19.168], [9.537, 0.078, 16.407], [6.214, 9.522, 23.268], [2.363, 4.463, 20.46], [6.683, 0.689, 18.999], [3.607, 9.262, 20.54], [7.876, 0.63, 20.665], [5.161, 9.742, 19.352], [4.28, 1.186, 19.823], [8.603, 0.056, 14.728], [6.354, 6.038, 21.204], [2.333, 6.021, 24.744], [0.963, 2.521, 23.263], [10.026, 9.52, 24.795], [5.099, 0.772, 22.977], [4.186, 3.892, 19.501], [5.715, 2.579, 19.153], [1.062, 7.952, 19.076], [10.348, 7.771, 22.98], [2.573, 0.17, 16.894], [5.1, 7.77, 22.982], [9.589, 0.961, 19.805], [10.349, 4.272, 22.979], [10.365, 9.532, 19.37], [2.333, 2.521, 24.736], [1.684, 4.358, 18.626], [8.879, 4.269, 24.372], [6.216, 2.52, 23.273], [8.03, 4.515, 20.644], [10.026, 6.02, 24.795], [7.503, 7.736, 20.698], [4.109, 9.662, 17.726], [5.099, 4.269, 22.981], [2.375, 0.768, 22.781], [4.32, 5.962, 17.575], [0.964, 6.021, 23.269], [2.333, 9.524, 24.742], [3.627, 4.268, 24.369], [7.584, 2.523, 24.751], [7.627, 4.266, 22.788], [6.71, 4.438, 19.11], [5.199, 5.889, 19.262], [2.193, 7.713, 20.639], [7.627, 0.776, 22.788], [1.673, 2.511, 20.901], [7.626, 7.77, 22.787], [4.774, 9.52, 24.792], [3.627, 0.769, 24.367], [9.492, 3.656, 19.847], [6.213, 6.019, 23.271], [9.91, 1.891, 16.888], [3.628, 7.769, 24.37], [7.584, 9.524, 24.742], [6.395, 9.615, 21.154], [2.377, 4.272, 22.783], [1.14, 9.555, 21.196], [8.878, 7.77, 24.371], [10.027, 2.519, 24.792], [10.348, 0.77, 22.977], [2.444, 2.116, 17.09], [1.171, 5.977, 21.181], [4.774, 2.518, 24.795], [3.572, 6.245, 20.38], [9.082, 9.304, 17.868], [2.53, 0.615, 20.654], [7.584, 6.022, 24.744], [6.803, 2.503, 20.98], [8.87, 9.232, 20.71], [2.376, 7.77, 22.786], [0.964, 9.521, 23.267], [8.879, 0.77, 24.371], [3.455, 4.027, 17.066], [8.752, 6.34, 20.199], [5.599, 8.119, 15.678], [7.672, 1.265, 13.231], [6.264, 2.395, 14.653], [0.87, 9.888, 16.226], [9.642, 6.025, 17.481], [10.492, 3.4, 14.217], [1.503, 0.354, 18.932], [3.633, 6.131, 13.578], [3.437, 0.053, 15.149], [4.305, 1.509, 13.991], [0.386, 2.464, 18.686], [5.548, 2.998, 17.117], [7.96, 4.035, 15.997], [1.119, 9.73, 13.348]]}, "structure_after_r2SCAN": {"cell_angstrom": [10.5, 10.5, 30.0], "elements": "Si O O O O O O O O O Si O Si O O Si Si Si O O O O Si O O O O O Si O O Si O O O Si Si O O O O O O O O Si O Si O O Si Si Si O Si Si Si Si O O Si O O Si O O O Si O O Si O O O Hf Hf Hf O O Hf Hf O O O O Hf O O O Hf O O Hf O O O Hf O O Hf Hf Hf O Hf O O O O Hf O Hf O O O Hf Hf O O O O Hf O Hf O Hf O O O O Hf O O O O O O O Hf O O O O Hf Hf Gd O Cs Gd O O Cs Cs O O O Gd Gd O O Cs", "tags": "1011111110001011000010010010010011111100010010001011111110001100110001112112111111112222111212121212212112212222211121222121221212221121112112221111111111111111", "positions_angstrom": [[6.194, 3.817, 11.633], [1.604, 3.578, 8.615], [9.004, 1.609, 9.625], [5.08, 2.589, 11.702], [5.945, 4.628, 10.215], [8.436, 9.593, 9.795], [6.031, 10.427, 13.124], [3.988, 6.331, 10.741], [5.421, 10.003, 10.609], [5.848, 6.997, 8.977], [1.526, 3.075, 7.081], [8.261, 9.441, 5.35], [6.652, 3.789, 15.821], [1.726, 1.472, 7.016], [9.819, 7.715, 11.593], [0.708, 7.007, 10.977], [8.939, 3.014, 5.996], [4.393, 4.19, 7.023], [9.164, 0.213, 7.473], [5.529, 4.785, 5.965], [3.677, 1.416, 9.83], [5.599, 0.946, 6.179], [9.341, 0.075, 5.856], [1.951, 7.291, 12.023], [7.541, 5.536, 7.535], [2.897, 3.779, 6.418], [3.584, 3.702, 14.401], [0.413, 10.182, 5.594], [8.28, 0.438, 8.794], [0.771, 5.419, 10.575], [4.138, 5.215, 8.256], [7.196, 8.347, 5.982], [0.428, 2.804, 10.831], [7.216, 8.443, 11.784], [0.636, 0.158, 10.11], [10.175, 1.364, 10.727], [1.426, 9.418, 9.44], [5.645, 4.83, 12.786], [1.435, 9.415, 7.834], [3.192, 10.084, 5.946], [8.231, 4.339, 5.293], [9.646, 0.951, 12.164], [5.116, 2.912, 7.719], [6.744, 0.899, 8.509], [8.324, 6.945, 9.771], [7.1, 5.345, 5.975], [7.702, 2.66, 7.02], [7.386, 6.855, 8.478], [2.91, 9.418, 10.101], [7.171, 6.848, 5.295], [1.373, 3.931, 10.18], [4.956, 5.754, 9.571], [3.546, 2.283, 11.199], [7.598, 3.191, 11.98], [4.154, 10.376, 9.7], [8.471, 8.251, 10.746], [5.809, 9.286, 12.001], [1.708, 10.411, 6.577], [7.702, 8.119, 7.512], [9.097, 1.572, 5.205], [4.593, 4.89, 14.011], [2.832, 3.719, 10.875], [4.488, 10.1, 8.175], [6.295, 1.896, 7.317], [0.877, 7.916, 9.668], [5.494, 5.012, 15.387], [5.653, 8.899, 6.0], [4.717, 10.113, 6.566], [10.487, 3.394, 6.507], [2.907, 1.441, 12.389], [3.581, 7.022, 12.149], [4.552, 8.312, 12.406], [5.264, 6.407, 24.935], [6.503, 8.212, 19.332], [9.787, 0.454, 16.627], [6.703, 9.91, 23.408], [2.813, 4.853, 20.619], [7.112, 1.076, 19.158], [4.039, 9.648, 20.657], [8.3, 1.002, 20.822], [5.587, 10.125, 19.48], [4.719, 1.571, 19.991], [8.878, 0.395, 14.925], [6.807, 6.427, 21.347], [2.823, 6.409, 24.884], [1.453, 2.909, 23.403], [10.515, 9.909, 24.934], [5.588, 1.16, 23.117], [4.616, 4.272, 19.654], [6.144, 2.949, 19.312], [1.5, 8.35, 19.229], [10.837, 8.159, 23.12], [2.882, 0.474, 17.067], [5.59, 8.158, 23.121], [10.022, 1.327, 19.99], [10.839, 4.66, 23.119], [10.787, 9.907, 19.552], [2.823, 2.91, 24.876], [2.117, 4.744, 18.79], [9.369, 4.658, 24.512], [6.706, 2.909, 23.413], [8.444, 4.906, 20.787], [10.515, 6.409, 24.934], [7.938, 8.13, 20.839], [4.506, 10.082, 17.884], [5.589, 4.658, 23.12], [2.864, 1.157, 22.921], [4.796, 6.318, 17.727], [1.454, 6.41, 23.408], [2.823, 9.913, 24.881], [4.117, 4.657, 24.509], [8.074, 2.912, 24.89], [8.117, 4.655, 22.928], [7.13, 4.8, 19.249], [5.64, 6.269, 19.419], [2.64, 8.103, 20.788], [8.116, 1.164, 22.928], [2.141, 2.898, 21.062], [8.116, 8.159, 22.927], [5.264, 9.908, 24.932], [4.117, 1.157, 24.506], [9.909, 4.046, 20.015], [6.703, 6.408, 23.41], [10.157, 2.272, 17.077], [4.118, 8.157, 24.51], [8.073, 9.912, 24.881], [6.835, 10.0, 21.294], [2.867, 4.661, 22.922], [1.587, 9.936, 21.345], [9.368, 8.158, 24.511], [10.517, 2.908, 24.932], [10.837, 1.158, 23.116], [2.814, 2.415, 17.182], [1.637, 6.368, 21.332], [5.264, 2.906, 24.935], [4.005, 6.635, 20.503], [9.428, 9.682, 18.113], [2.976, 0.993, 20.806], [8.074, 6.41, 24.883], [7.248, 2.888, 21.126], [9.309, 9.612, 20.894], [2.866, 8.159, 22.926], [1.454, 9.909, 23.407], [9.369, 1.158, 24.511], [3.837, 4.372, 17.249], [9.152, 6.723, 20.305], [5.681, 8.296, 15.737], [7.799, 1.339, 13.307], [6.396, 2.544, 14.76], [1.11, 10.283, 16.464], [10.045, 6.382, 17.6], [10.517, 3.656, 14.281], [1.928, 0.725, 19.104], [3.709, 6.213, 13.57], [3.61, 0.164, 15.291], [4.409, 1.604, 14.026], [0.79, 2.831, 18.832], [5.91, 3.287, 17.278], [8.094, 4.379, 15.876], [1.181, 9.811, 13.529]]}, "run_times": ["melt and quench of 2 cells with the learned potential PET-MAD, 64 runs (160 atoms): 2,176 to 5,678 s each on 4 vCPUs (AMD EPYC, Intel Xeon).", "r²SCAN relaxation in VASP, 126 runs (160 atoms): 1,190 to 7,216 s each on 16 vCPUs (AMD EPYC, Intel Xeon).", "HSE06 single point in VASP, 4 runs (160 atoms): 1,273 to 1,780 s each on 16 vCPUs (AMD EPYC, Intel Xeon)."]}